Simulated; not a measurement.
{"formula": "Ca6GaN5", "space_group": "P6_3/mcm", "property": "point defect", "of": {"defect": "La on Ca's site"}, "method": {"name": "r²SCAN supercell at one k-point, searched from several starting structures in PBEsol, corrected for its size, and set against HSE06's band edges", "program": "VASP 6.6.1, with our DFT code for the band edges and the permittivity, and pydefect 0.10.1 for the correction"}, "notes": ["Charges from +2 to −1 were calculated, in a supercell of 72 atoms whose images lie 10.9 Å apart. There, at one mean-value k-point, away from Γ, VASP relaxed twelve defect structures with PBEsol, and then, with r²SCAN, the best at each charge that the defect held. A relaxation stops, often at its first step in the second functional, once it is predicted to gain under 4 meV more in the first or 8 meV in the second, and that gain is counted. One that runs out of steps may have up to 50 meV left. The size correction (after Kumagai and Oba) uses a static permittivity of 13.4 to 14.7 by axis.", "Only the nearest neighbours are listed, so longer bonds may be left out."], "caution": "Some of these results are doubtful; see the notes after them.", "values": {"host_band_gap_eV": 1.63, "stable_charges": [1, 0], "transition_levels": [{"charges": "+1/0", "above_valence_band_eV": 1.6, "below_conduction_band_eV": 0.03, "kind": "shallow donor"}], "formation_energy_with_fermi_level_at_valence_band_top_eV": {"+1": -1.36, "0": 0.24}, "formation_energy_with_fermi_level_in_mid_gap_eV": -0.55, "growth_for_these_energies": {"favours_the_defect": "most", "chemical_potentials_from_elements_at_0_K_eV": {"La": -1.56, "Ca": -0.6}, "in_equilibrium_with": ["solid Ca₂N from the Materials Project", "solid LaN from our own calculations", "solid Ca₅Ga₂N₄ from the Materials Project"]}}, "structure": {"cell": {"a": 6.287, "c": 12.131}, "sites": [["Ca", "12k", 0.4099, 0, 0.1228], ["Ga", "2a", 0, 0, 0.25], ["N", "4d", "1/3", "2/3", 0], ["N", "6g", 0.7036, 0, 0.25]], "relaxed_in": "r²SCAN", "starting_structure": "a calculated one from the Materials Project"}, "ground_state": {"method": "r²SCAN", "program": "our DFT code", "energy_above_hull_meV_per_atom": 0, "magnetic_order": "none"}, "notes_on_the_results": {"notes": ["Aligned by the mean electrostatic potential, HSE06's valence-band top lies 0.47 eV below r²SCAN's, and its conduction-band bottom 0.10 eV above r²SCAN's, whose gap is 1.06 eV with the supercell's settings. Unless it is said below, a deep level stays put while those edges move, so its depth changes by that edge's shift.", "The level (+1/0) is shallow: no deeper state of its electron was found by a search that began in PBEsol, and a hydrogen-like model with a calculated band mass of 0.39 free-electron masses binds it by roughly 0.026 eV.", "At a charge of +1, it has 5 N at 2.39 to 2.80 Å, where Ca had 5 N at 2.41 to 2.77 Å.", "Where La has a partly filled d or f shell, its levels are less sure, since r²SCAN misplaces such a shell. At a charge of −1 the extra electrons spread widely from each of the search's usual starting structures that settled in PBEsol, whose conduction band lies too low. So four distorted starting structures were relaxed again at a k-point where that band lies 0.57 eV higher. None gave a settled structure with those electrons localised in the gap. A DX centre isn't ruled out.", "N₂ is taken as no richer than at 1000 K and 1 bar, and all else is at 0 K. With the Fermi level less than 1.36 eV above the valence-band top its energy is below zero, so it would form until it had pushed the Fermi level back.", "The remaining notes are on the crystal's structure and ground state.", "At its size, the gap in r²SCAN is typically 20 to 40% too narrow, by our tests, and can be under half the real one."], "on_the_method": {"known_error": "Twenty donors' levels were 0.15 eV from measured ones on average, but the seven deeper than 0.1 eV were 0.4 off and the worst 1.4; formation energies were 0.5 eV off for Schottky and Frenkel pairs, nearly all in halides, and a like calculation of neutral oxygen vacancies was 0.8 eV off."}}, "run_times": {"this_property": ["Our DFT code, r²SCAN single point (24 atoms, 32 k-points): 11 s on 4 vCPUs (AMD EPYC).", "Our DFT code, HSE06 single point with band energies (24 atoms, 75 k-points, bands at 1 k-point): 2.5 min on 16 vCPUs (AMD EPYC).", "Our DFT code, r²SCAN single point with band energies (24 atoms, 75 k-points, bands at 4 k-points): 15 s on 4 vCPUs (AMD EPYC).", "Our DFT code, r²SCAN DFPT Γ-point phonons, permittivity and Born charges with their ground state (24 atoms, 75 k-points, further k-points of its own for the field's response): 82 s on 16 vCPUs (AMD EPYC).", "pydefect, finite-size charge corrections, 12 runs: 2 to 3 s each on 4 vCPUs (AMD EPYC), summing to 29 s.", "Its runs, timed or not, include those on the perfect crystal, and any on an element, but not those behind its hull of competing phases."]}}